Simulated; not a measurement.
{"formula": "Cu5Au2Zn5", "space_group": "C2/m", "property": "Mössbauer parameters", "of": {"nucleus": "197Au"}, "method": {"name": "r²SCAN", "program": "dft", "known_error": "Those of linear gold(I) were 11 to 38% too small, and those of square-planar gold(III) up to 1.9 mm/s off, most of all where the measured one is near zero."}, "notes": ["Spin–orbit coupling is left out, which can move the gradients at and beside Au. In our tests it moved some heavy elements' by next to nothing, and Bi's in Bi₂Se₃ by over half.", "The line was fitted to shifts from −1.47 to +2.45 mm/s, so one outside that range may be further off."], "caution": "The crystal's structure or ground state is in some doubt; see the notes after the results.", "structure": {"cell": {"a": 11.691, "b": 3.582, "c": 8.62, "beta": 117.05}, "sites": [["Cu", "2a", 0, 0, 0], ["Cu", "4i", 0.1703, 0, 0.5021], ["Cu", "4i", 0.244, 0, 0.2566], ["Au", "4i", 0.0851, 0, 0.7551], ["Zn", "2d", 0, 0.5, 0.5], ["Zn", "4i", 0.3347, 0, 0.9869], ["Zn", "4i", 0.4066, 0, 0.74]], "relaxed_in": "r²SCAN", "starting_structure": "a calculated one from the Alexandria database"}, "values": {"sites": {"Au": {"isomer_shift_mm_per_s": null, "quadrupole_splitting_mm_per_s": 1.05, "Vzz_1e21_V_per_m2": 9.61, "asymmetry": 0.45, "Vzz_axis": "along b"}}}, "ground_state": {"method": "r²SCAN", "program": "dft", "energy_above_hull_meV_per_atom": 12, "magnetic_order": "none"}, "notes_on_the_results": {"notes": ["The parameters are for atoms at rest. Velocities are for the γ ray of 77.3 keV. The splitting has the sign of eQVzz, for the ground level's tabulated quadrupole moment Q of +547 mb (Stone, IAEA, INDC(NDS)-0833, 2021).", "At Au the isomer shift comes out as +2.80 mm/s.", "By Löwdin's projections in the DFT code, Au's d orbitals hold 9.76 electrons, and dxy + dx²−y² − (dxz + dyz)/2 − dz² is 0.00, with z along the axis of Vzz. These counts move charge from anions to cations, so they compare only between sites with like neighbours, and to about 0.03 electron. A positive imbalance makes Vzz more positive, but uneven p orbitals, which aren't counted, often outweigh it.", "The isomer shift is against a source in Pt, from the density at the nucleus by a straight line that is fitted to the measured shifts of 12 sites. It misses those by nearly a fifth of their range, so the shift isn't given as a value.", "The remaining notes are on the crystal's structure and ground state.", "The crystal's relaxation moved far from the starting structure."]}, "run_times": {"this_property": ["r²SCAN single point with electric field gradients (12 atoms, 1,152 k-points): 24 s on 16 vCPUs (Intel Xeon).", "r²SCAN single point with electric field gradients on a coarser k-mesh as a check (12 atoms, 675 k-points): 86 s on 4 vCPUs (Intel Xeon).", "r²SCAN single point (12 atoms, 600 k-points): 29 s on 16 vCPUs (AMD EPYC).", "Together these used 20 vCPU-minutes."]}}